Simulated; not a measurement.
{"formula": "Sr2Fe2OSe2F2", "space_group": "I4/mmm", "property": "orbital make-up of the electronic states", "method": {"name": "r²SCAN, with Löwdin's projections of the states", "program": "our DFT code", "known_error": "In our tests on 61 crystals, our DFT code and VASP agreed within 0.05 eV on a centre and 1 point on a share nine times in ten, but another choice of orbitals often changes a share by 10 to 60% of itself, and typically moves a centre by 0.1 eV, or by 0.3 for an early metal's d and 0.7 for a metal's p."}, "notes": ["Our DFT code projects the states on free atoms' orbitals, made orthogonal by Löwdin's method, and our own script averages over energy, so counts and shares are approximate.", "A shell's centre is the mean energy of the middle 80% of its filled states, over all its element's atoms, and its marks are the means around their 10% and 90% points. Its count includes its share of the bonds, so a formally empty shell has one too.", "What a shell has below the lowest energy that is counted, as in the 2s bands of N, O and F, is left out, so its count can be short.", "Energies are from the valence-band top, and states are counted down to −12 eV. A shell may have gaps between its marks, so its centre is a mean and needn't be a level. Weight in a distant band can pull a mark far out, and the centre too.", "The shares of the highest filled and the lowest empty state are means over any states that are degenerate with them. Those within 0.3 eV can differ, since a flatter band nearby can outweigh that state.", "The rest of the states lies in shells that aren't named, such as most elements' outer s, or in no orbital, as between the atoms. Most metals' empty p shells aren't projected on, so their neighbours' counts and shares take in part of that weight.", "The empty d shell of Sr is projected on for the shares, and not for the counts.", "The d shell of Sr is wide enough to take in part of the neighbours' states, so its weight in the filled states can be too high.", "These states are calculated without spin–orbit coupling, which would split Se 4p.", "The remaining notes are on the crystal's structure and ground state.", "r²SCAN can choose the wrong magnetic order, or give one to a crystal that really has none.", "r²SCAN puts the magnetic metals Cr, Fe and Co too low in energy beside many of their compounds, so this crystal's energy above the hull may be too high."], "caution": "The crystal's structure or ground state is in some doubt; see the notes after the results.", "structure": {"cell": {"a": 4.069, "c": 18.755}, "sites": [["Sr", "4e", 0, 0, 0.1746], ["Fe", "4c", 0, 0.5, 0], ["O", "2a", 0, 0, 0], ["Se", "4e", 0, 0, 0.4042], ["F", "4d", 0, 0.5, 0.25]], "relaxed_in": "r²SCAN", "starting_structure": "a calculated one from the Materials Project"}, "values": {"filled_shells": {"Fe 3d": {"electrons_per_atom": 6.3, "centre_eV": -3.09, "lower_mark_eV": -5.6, "upper_mark_eV": -0.5}, "O 2p": {"electrons_per_atom": 5.2, "centre_eV": -5.26, "lower_mark_eV": -7.1, "upper_mark_eV": -2.1}, "Se 4p": {"electrons_per_atom": 5.2, "centre_eV": -3.05, "lower_mark_eV": -5.1, "upper_mark_eV": -1.2}, "F 2p": {"electrons_per_atom": 5.8, "centre_eV": -5.93, "lower_mark_eV": -6.5, "upper_mark_eV": -5.3}}, "shares_within_0.3_eV_of_the_valence_band_top_percent": {"Fe 3d": 90, "Se 4p": 6, "Sr 4d": 1, "O 2p": 1, "the rest": 3}, "shares_within_0.3_eV_of_the_conduction_band_bottom_percent": {"Fe 3d": 87, "O 2p": 8, "Se 4p": 2, "the rest": 3}, "shares_of_the_highest_filled_state_percent": {"Fe 3d": 96, "Se 4p": 2, "the rest": 1}, "shares_of_the_lowest_empty_state_percent": {"Fe 3d": 83, "O 2p": 8, "Se 4p": 3, "the rest": 5}}, "ground_state": {"method": "r²SCAN", "program": "our DFT code", "energy_above_hull_meV_per_atom": 26, "magnetic_order": "antiferromagnetic"}, "notes_on_the_results": {"notes": ["The remaining notes are on the crystal's structure and ground state.", "Without a U, the gap in r²SCAN of a compound with moments on an open d shell can be several times too narrow."]}, "run_times": {"this_property": ["Our DFT code, r²SCAN single point with density of states, 2 runs (36 atoms, 48 k-points, 294-point k-mesh for the density of states, spin-polarised): 2.4 min each on 16 vCPUs (AMD EPYC).", "Of these, the runs added for the analysis of the shells (methods run: r²SCAN) used 38 vCPU-minutes.", "Of these, the runs added for the analysis of the band edges (methods run: r²SCAN) used 38 vCPU-minutes.", "A calculation may also rest on runs that weren't added for it."]}}